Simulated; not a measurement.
{"formula": "RbAgSn2Br6", "space_group": "R3", "property": "refractive index and optical absorption", "method": {"name": "r²SCAN+rVV10 by independent particles, moved to HSE06's gap, without excitons, local fields, phonons or spin–orbit coupling", "program": "dft", "known_error": "In our tests on 54 crystals with direct gaps over 1.2 eV, it missed the refractive index measured below the gap by 3% on average, while Abbe numbers were about a quarter too high, and absorption near the edge was often only half the measured."}, "notes": ["The onsets share the error of HSE06's gap. In our tests on 80 compounds of Cu or Ag, HSE06 missed the measured gap by 0.35 eV on average, and was usually too narrow.", "If this is a halide perovskite, its gap with the coupling is far too narrow: in our tests by 0.5 eV with germanium, and in static cubic cells by 1.1 to 2.1 with tin and 1.5 with lead.", "The remaining notes are on the crystal's structure and ground state.", "r²SCAN+rVV10 puts Cu's and Ag's filled d levels too high, so such a compound's gap is typically 1 to 2 eV too narrow, and can close.", "With spin–orbit coupling a gap in r²SCAN+rVV10 is usually too narrow, so it needn't be nearer the real one than the gap without."], "caution": "Some of these results are doubtful; see the notes after them.", "values": {"refractive_index_at_long_wavelengths": 2.16, "electronic_permittivity": 4.68, "refractive_index_at_589_nm": 2.35, "refractive_index_at_589_nm_by_polarisation": {"across c": 2.35, "along c": 2.36}, "birefringence_at_long_wavelengths": 0.005, "birefringence_at_589_nm": 0.011, "abbe_number": null, "onset_of_direct_absorption_at_1_per_μm_eV": 2.67, "onset_above_band_gap_eV": 0.13, "onset_of_direct_absorption_at_10_per_μm_eV": 3.07, "direct_absorption_at_589_nm_per_μm": 0, "efficiency_of_an_ideal_solar_cell_0.5_μm_thick_by_direct_absorption_percent": 8.7}, "structure": {"cell": {"a": 7.51, "c": 21.227}, "sites": [["Rb", "3a", 0, 0, 0], ["Ag", "3a", 0, 0, 0.4859], ["Sn", "3a", 0, 0, 0.2926], ["Sn", "3a", 0, 0, 0.8081], ["Br", "9b", 0.0279, 0.33, 0.2258], ["Br", "9b", 0.0006, 0.5985, 0.0693]], "relaxed_in": "r²SCAN+rVV10", "starting_structure": "a calculated one from the Alexandria database"}, "ground_state": {"method": "r²SCAN+rVV10", "program": "dft", "energy_above_hull_meV_per_atom": 74, "magnetic_order": "none"}, "notes_on_the_results": {"notes": ["Every transition is moved up by 0.38 eV, which makes the least direct gap 2.66 eV, as in HSE06. The band gap in HSE06 is 2.55 eV, and without phonons nothing is absorbed between the two.", "The transition across r²SCAN+rVV10's least direct gap, at Γ, is allowed: its Kane energy 2|p|²/m is 2.07 eV, as a mean over polarisations (0.00 across c and 6.2 along c). Another strong transition lies only 0.11 eV higher, and isn't counted.", "The polarisations' onsets lie close together: their spread, from where one reaches 1 per μm to where all do, is 0.03 eV.", "Up to 10 eV, the mean ε₂, smoothed by 0.1 eV, has peaks of 4.8 at 3.8 eV, 4.8 at 5.8 eV and 3.5 at 7.1 eV.", "The mean index rises by 0.2235 from 656 to 486 nm, for an Abbe number of 6.0, which doesn't count, since the crystal absorbs at or near those wavelengths.", "Sunlight (AM1.5G) offers 5.6 mA/cm² above the band gap of 2.55 eV, of which a film 500 nm thick on a mirror, with no reflection at its front, absorbs 4.2 by direct transitions. With only the radiative loss of a perfect absorber with that gap, a film's efficiency would be 8.7%.", "Spin–orbit coupling, which is left out, narrows the least direct gap by 0.21 eV, and may move the onsets by as much."]}, "run_times": {"this_property": ["HSE06 single point with band energies (10 atoms, 3×3×3 k-mesh, bands at 2 k-points): 40 s on 16 vCPUs (Intel Xeon).", "r²SCAN+rVV10 single point with independent-particle optics (10 atoms, 4×4×4 k-mesh, 109 bands, k·p interpolation between the k-points): 59 s on 4 vCPUs (Intel Xeon).", "r²SCAN+rVV10 single point with independent-particle optics (10 atoms, 4×4×4 k-mesh, 1 k-point for the optics, 21 empty bands): 62 s on 4 vCPUs (Intel Xeon).", "Together these used 19 vCPU-minutes."]}}